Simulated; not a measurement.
{"what": "The least recoil energy that knocks Ge off a surface, as in sputtering and in the ion step of plasma atomic layer etching", "surface": "bare Ge(100), with buckled dimers (p(2×2))", "kick": "It's given to the Ge atom, 50° from the outward normal, towards one azimuth that was drawn at random from those with no atom straight ahead.", "series": "Other records change the material, its ending, the modifier, its coverage, the kicked atoms or the angle.", "method": "Born–Oppenheimer molecular dynamics in plane-wave PAW DFT, with r²SCAN in VASP, a cutoff of 400 eV and no dipole correction. It has a shifted 2×2 mesh, Gaussian smearing of 0.08 eV, whose free energy it follows, and the PAW files Ge and H.", "search": "The kicked atoms are given one common velocity, and the rest start still, at 0 K. Velocity Verlet moves them on VASP's forces, with no thermostat and a time step that keeps each move under about 0.1 Å. As bonds stretch, the electrons are solved again from spin-polarised starts, and a lower state is taken. A trial near the threshold then goes back to about where that state became the lower. The energy that it still gains is added to the outward motion of the kicked atoms and their ligands. A trial ends once the leading atom has turned back, or has come clear, with whatever it carries, by 2.5 Å more than the covalent radii's sum and at least 4 Å, or by 0.8 Å less once it's over the whole slab and pulled by under 0.2 eV/Å. One that does neither in 1.6 ps or 700 steps, or that nears the slab's next image, counts as not leaving. One that is clear counts as leaving if it has energy to spare. That is its kinetic energy along the normal, less the binding that remains and the numerical drift of the total energy, of which a hot molecule, or one with atoms that weren't kicked, is charged only its rise's share. The binding comes from the slab and the fragment calculated apart, each neutral and as it stands. Kicks are tried until one that takes it off and one that doesn't lie within 6%. That assumes that a stronger kick never does less, which can fail where the atom runs into others or can take them with it. Where that seemed likely, a weaker kick was tried too.", "limits": "This is one site and one direction, and counts only the first flight. What leaves is taken to be neutral, and the electrons stay in their lowest state that was found. Their total spin is free to change, which a real flight may be too quick for, and would then cost more. There are no vibrations, which would spread the threshold, and no spin–orbit coupling, which would lower it for a heavy open-shell atom. It isn't the ion energy at which sputtering begins, since an ion passes on only part of its energy, and that has to be turned outwards.", "check_against_measurements": "Three thresholds in r²SCAN were checked against electron-beam damage. A threshold's largest part is the energy to free an atom, which was checked by 24 elements' cohesive energies, without zero-point or spin–orbit terms. In r²SCAN those are a mean of 0.36 eV (6%) off, and the differences between elements 0.51 eV (25%), of which 94% have the right sign. The three thresholds meet the marks that were set beforehand, but those differences miss theirs, of 20%, so a comparison between elemental solids is rough. Ge's own cohesive energy is 3.89 eV, 0.8% over its sublimation enthalpy at 298 K (CODATA, 1989).", "slab": "Ge₅₆H₁₆, over 128 Å². The slab was cut from the bulk crystal, with 7 atomic layers and an H-capped back. The lowest 2 layers and their H are held. The p(2×2) buckling stands in for the real face's closely related c(4×2). Its lattice is r²SCAN+rVV10's, from our DFT code. Its free atoms were relaxed in r²SCAN in VASP, to a largest force of 0.04 eV/Å.", "threshold_in_r²SCAN": {"eV": 10.7, "between_eV": [10.5, 11.08], "found": "where the spare energy vanishes, by interpolation", "the_Ge_leaves_just_above_it_as": "Ge", "ratio_to_the_frozen_removal_energy": 2.07, "note": "After a kick of 10.5 eV, Ge comes clear, but too slowly along the normal to get away. It then still has 4.9 eV of sideways motion, and wasn't followed further, so it might bounce off, and a kick under this threshold remove it in the end."}, "the_kicked_atoms": {"about": "In r²SCAN, before the kick. Bonds are judged by distance, up to 1.25 times the covalent radii's sum, but none is counted between a compound's cations, and only one for an H on a non-metal.", "kicked_mass_Da": 72.6, "depth_of_the_Ge_under_the_highest_atom_Å": 0.0, "bonds_to_the_rest_Å": {"Ge–Ge": [2.53, 2.53, 2.54]}, "the_slab's_gap_on_these_k_points_eV": 0.43}, "frozen_removal_energy": {"about": "The energy to take the kicked atoms far away with every atom frozen, theirs and the slab's, as single points on the r²SCAN structure. The slab and the free atoms are each neutral, and each the lowest that a few starting spins led to. The other methods start from r²SCAN's electronic states, and only rVV10 has long-range dispersion. Nothing relaxes, so it's more than a desorption energy.", "eV": {"r²SCAN": 5.15, "r²SCAN+rVV10": 5.29, "PBEsol": 5.23, "RPBE": 4.39, "HSE06": 5.24}, "the_methods": "agree that it costs energy", "spread_eV": 0.9, "spread_%_of_r²SCAN's": 17.5, "moments_in_r²SCAN_μB": {"free Ge": 2, "the slab that is left": 0.99}, "note": "A level of the slab's is partly filled, by the smearing or at only some k-points, so its moment isn't an isolated vacancy's."}, "trials_in_r²SCAN": [{"kick_eV": 10.5, "outcome": "Ge comes clear, but would fall back", "after_fs": 254, "steps_calculated": 117, "highest_rise_Å": 4.02, "kinetic_energy_along_the_normal_eV": 0.07, "binding_that_remains_eV": 0.14, "spare_eV": -0.07, "gained_by_changes_of_spin_state_eV": 0.02, "drift_of_the_total_energy_%_of_the_kick": 0.0}, {"kick_eV": 11.08, "outcome": "Ge leaves", "after_fs": 227, "steps_calculated": 110, "highest_rise_Å": 4.26, "kinetic_energy_along_the_normal_eV": 0.31, "binding_that_remains_eV": 0.13, "spare_eV": 0.19, "gained_by_changes_of_spin_state_eV": 0.03, "drift_of_the_total_energy_%_of_the_kick": -0.1}, {"kick_eV": 11.69, "outcome": "Ge leaves", "after_fs": 209, "steps_calculated": 106, "highest_rise_Å": 4.4, "kinetic_energy_along_the_normal_eV": 0.6, "binding_that_remains_eV": 0.12, "spare_eV": 0.5, "gained_by_changes_of_spin_state_eV": 0.03, "drift_of_the_total_energy_%_of_the_kick": -0.2}], "the_slowest_flight_that_left": {"about": "In r²SCAN, after the kick of 11.08 eV. The rise, the kinetic energy and the pull are along the normal, for the centre of mass of the kicked atoms with any ligands that hung on them, less any that have broken away. Their moment is that within the PAW spheres, which hold only part of it.", "columns": ["fs", "rise_Å", "kinetic_energy_eV", "the_cell's_potential_energy_eV", "pull_back_eV_per_Å", "moment_μB"], "rows": [[14.84, 0.51, 3.98, 1.24, 2.06, 0.0], [31.52, 1.01, 2.87, 3.1, 2.05, 0.33], [52.01, 1.52, 2.07, 4.14, 1.13, 0.6], [73.75, 2.0, 1.65, 4.65, 0.64, 0.68], [100.67, 2.54, 1.38, 4.75, 0.47, 0.7], [127.54, 3.03, 1.1, 4.64, 0.69, 0.68], [158.71, 3.52, 0.73, 4.71, 0.82, 0.67], [201.64, 4.02, 0.38, 5.05, 0.44, 0.72]], "hardest_pull_eV_per_Å": 2.4, "at_a_rise_of_Å": 0.84, "as_Ge_comes_clear": {"angle_from_the_normal_deg": 76, "kinetic_energy_of_its_sideways_motion_eV": 5.33, "kinetic_energy_of_the_slab_eV": 0.23, "largest_move_of_an_atom_of_the_slab_Å": 0.74}}, "least_energy_of_a_particle_that_could_give_the_kick": {"about": "By the kinematics of one elastic head-on collision, from the r²SCAN threshold. They hold only for one direct hit from behind the atom, as by an electron that has crossed a thin foil, and aren't thresholds for a plasma's ions.", "an_ion_eV": {"He": 53.8, "Ne": 15.7, "Ar": 11.6, "Kr": 10.7, "Xe": 11.6}, "an_electron_keV": 277.0}, "tests_of_the_method": {"The frozen removal energy in r²SCAN on a Γ-centred 3×3 mesh": {"eV": 5.23, "difference_eV": 0.08, "difference_%": 1.5}}, "structure": {"about": "In Å, with atoms counted from 0.", "cell": [[11.313, 0.0, 0.0], [0.0, 11.313, 0.0], [0.0, 0.0, 23.7]], "symbols": ["Ge", "Ge", "Ge", "Ge", "Ge", "Ge", "Ge", "Ge", "Ge", "Ge", "Ge", "Ge", "Ge", "Ge", "Ge", "Ge", "Ge", "Ge", "Ge", "Ge", "Ge", "Ge", "Ge", "Ge", "Ge", "Ge", "Ge", "Ge", "Ge", "Ge", "Ge", "Ge", "Ge", "Ge", "Ge", "Ge", "Ge", "Ge", "Ge", "Ge", "Ge", "Ge", "Ge", "Ge", "Ge", "Ge", "Ge", "Ge", "Ge", "Ge", "Ge", "Ge", "Ge", "Ge", "Ge", "Ge", "H", "H", "H", "H", "H", "H", "H", "H", "H", "H", "H", "H", "H", "H", "H", "H"], "positions": [[8.485, 5.657, 2.938], [0.0, 8.485, 2.938], [8.485, 0.0, 2.938], [0.0, 2.828, 2.938], [2.828, 5.657, 2.938], [5.657, 8.485, 2.938], [2.828, 0.0, 2.938], [5.657, 2.828, 2.938], [9.899, 4.243, 4.352], [1.414, 7.071, 4.352], [9.899, 9.899, 4.352], [1.414, 1.414, 4.352], [4.243, 4.243, 4.352], [7.071, 7.071, 4.352], [4.243, 9.899, 4.352], [7.071, 1.414, 4.352], [0.009, 5.649, 5.761], [2.872, 8.441, 5.76], [11.304, 0.01, 5.761], [2.784, 2.873, 5.76], [5.647, 5.666, 5.76], [8.441, 8.53, 5.76], [5.666, 11.304, 5.76], [8.528, 2.785, 5.761], [1.395, 4.266, 7.267], [4.265, 7.052, 7.267], [1.433, 9.874, 7.088], [4.221, 1.436, 7.088], [7.089, 4.218, 7.088], [9.874, 7.091, 7.088], [7.052, 9.922, 7.268], [9.922, 1.396, 7.267], [2.831, 5.659, 8.73], [5.659, 8.487, 8.73], [2.827, -0.001, 8.481], [5.656, 2.826, 8.485], [8.482, 5.654, 8.48], [11.312, 8.48, 8.485], [8.489, 0.001, 8.73], [0.001, 2.832, 8.73], [4.211, 4.092, 10.079], [7.223, 7.103, 10.077], [4.096, 9.873, 10.078], [7.11, 1.57, 10.079], [9.75, 4.218, 10.074], [1.452, 7.224, 10.081], [9.867, 9.747, 10.081], [1.566, 1.449, 10.079], [6.351, 4.965, 10.87], [8.922, 8.045, 11.701], [4.968, 0.701, 10.866], [8.053, 3.273, 11.7], [10.625, 6.355, 10.871], [2.397, 8.926, 11.702], [0.694, 10.621, 10.868], [3.267, 2.393, 11.704], [7.63, 4.815, 2.007], [9.34, 6.498, 2.007], [0.842, 9.34, 2.007], [10.472, 7.63, 2.007], [7.648, 10.459, 2.0], [9.322, 0.855, 2.0], [10.459, 1.992, 2.0], [0.855, 3.665, 2.0], [1.992, 4.802, 2.0], [3.665, 6.511, 2.0], [4.802, 7.648, 2.0], [6.511, 9.322, 2.0], [1.974, 10.472, 2.007], [3.683, 0.842, 2.007], [4.815, 1.974, 2.007], [6.498, 3.683, 2.007]], "held_atoms": [0, 1, 2, 3, 4, 5, 6, 7, 8, 9, 10, 11, 12, 13, 14, 15, 56, 57, 58, 59, 60, 61, 62, 63, 64, 65, 66, 67, 68, 69, 70, 71], "kicked_atoms": [49], "direction_of_the_kick": [-0.07, 0.763, 0.643], "moves_of_over_0.2_Å_by_the_end_of_the_trial_at_11.08_eV": {"Ge 36": [0.03, 0.02, 0.21], "Ge 37": [-0.15, 0.01, 0.25], "Ge 41": [0.19, 0.27, 0.25], "Ge 44": [0.15, 0.17, 0.18], "Ge 45": [-0.21, -0.15, 0.14], "Ge 46": [-0.26, -0.09, 0.3], "Ge 48": [0.21, 0.13, 0.12], "Ge 49": [-0.38, 8.37, 4.26], "Ge 52": [-0.04, 0.07, 0.74]}}, "run_times": ["r²SCAN relaxation in VASP (72 atoms): 298 s on 32 vCPUs (AMD EPYC).", "single point in VASP (r²SCAN), 7 runs (71 to 72 atoms): 109 to 434 s each on 32 vCPUs (AMD EPYC, Intel Xeon).", "single points of a free atom or molecule in VASP, in several spin states (r²SCAN) (1 atoms): 32 s on 16 vCPUs (AMD EPYC).", "a leg of a r²SCAN trajectory in VASP, 16 runs (72 atoms): 1,018 to 4,671 s each on 32 vCPUs (AMD EPYC, Intel Xeon).", "single points in VASP (r²SCAN, r²SCAN+rVV10, PBEsol, RPBE), 2 runs (71 to 72 atoms): 175 to 338 s each on 32 vCPUs (AMD EPYC).", "single points of a free atom or molecule in VASP, in several spin states (r²SCAN, r²SCAN+rVV10, PBEsol, RPBE) (1 atoms): 58 s on 16 vCPUs (Intel Xeon).", "r²SCAN single point in VASP, with Bader's charges by critic2 (72 atoms): 169 s on 32 vCPUs (AMD EPYC).", "single points in VASP (r²SCAN, HSE06), 2 runs (71 to 72 atoms): 669 to 1,419 s each on 32 vCPUs (AMD EPYC).", "single points of a free atom or molecule in VASP, in several spin states (r²SCAN, HSE06) (1 atoms): 72 s on 16 vCPUs (AMD EPYC)."]}